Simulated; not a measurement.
{"formula": "MgCu4Sn", "space_group": "F-43m", "property": "Seebeck coefficient against doping and temperature", "of": {"carriers": "electrons"}, "method": {"name": "Boltzmann equation at a constant relaxation time, on HSE06's bands with spin–orbit coupling, as our own script fitted them to its levels and r²SCAN's", "program": "Our DFT code and BoltzTraP2 26.3.1", "known_error": "In our tests on five undoped semimetals at 300 K, it had the wrong sign in two, and missed the measured coefficients by 8 to 79 μV/K, while it gave another, Fe₂VAl, a false gap of about 1 eV. In later tests with our DFT code on ScAs and WSi₂, whose bands overlap by over 1 eV, it had the right signs, and missed their small coefficients by up to 7 μV/K. Our only test on a doped crystal whose bands overlap by over 0.1 eV in r²SCAN was Cu₃SbSe₄, which is really a semiconductor, and there it missed measured coefficients by up to 370 μV/K."}, "notes": ["Each mass is that of one parabolic band with as many electrons and the same conductivity or Seebeck coefficient. Those are of the electrons alone, and count the undoped crystal's own among them.", "While one sign of carrier conducts, the coefficient depends on how the relaxation time changes with energy, and not on its length. The second set of values has scattering in proportion to the density of states, which in doped crystals missed measurements by more, nearly always falling short, and sometimes had the wrong sign. Among undoped semimetals it had the measured sign in CoSi, NbP, NbAs, TaAs and ScAs, but on r²SCAN's bands not in Fe₂VAl.", "Doping only moves the Fermi level in the static crystal's bands, which is crude at 10²¹ per cm³. Phonon drag and polarons are left out, and whether the crystal can be so doped or so heated isn't calculated."], "caution": "Some of these results are doubtful; see the notes after them.", "structure": {"cell": {"a": 6.989}, "sites": [["Mg", "4a", 0, 0, 0], ["Cu", "16e", 0.6255, 0.6255, 0.6255], ["Sn", "4c", 0.25, 0.25, 0.25]], "relaxed_in": "r²SCAN", "starting_structure": "a calculated one from the Materials Project"}, "values": {"net_doping_per_cm3": [1e+18, 1e+19, 1e+20, 1e+21], "seebeck_coefficient_microvolt_per_K": {"300 K": [6, 6, 6, 3], "600 K": [11, 11, 11, 6], "900 K": [17, 17, 16, 10]}, "seebeck_coefficient_with_scattering_by_density_of_states_microvolt_per_K": {"300 K": [-3, -3, -4, -5], "600 K": [-8, -8, -8, -10], "900 K": [-13, -13, -13, -15]}, "conductivity_over_relaxation_time_1e18_per_ohm_m_s": {"300 K": [440, 440, 430, 400], "600 K": [440, 440, 440, 410], "900 K": [450, 450, 440, 410]}, "undoped_seebeck_coefficient_microvolt_per_K": {"300 K": 6, "600 K": 11, "900 K": 17}, "undoped_seebeck_coefficient_with_scattering_by_density_of_states_microvolt_per_K": {"300 K": -3, "600 K": -8, "900 K": -13}, "undoped_conductivity_over_relaxation_time_1e18_per_ohm_m_s": {"300 K": 440, "600 K": 440, "900 K": 450}, "undoped_carriers_of_each_sign_per_cm3": {"300 K": 1.6e+21, "600 K": 1.6e+21, "900 K": 1.6e+21}, "fermi_level_above_the_conduction_band_bottom_eV": {"300 K": [0.97, 0.97, 0.98, 1.1], "600 K": [0.97, 0.97, 0.99, 1.1], "900 K": [0.98, 0.98, 0.99, 1.11]}, "conductivity_mass_in_electron_masses": {"300 K": [0.2, 0.2, 0.2, 0.21], "600 K": [0.2, 0.2, 0.2, 0.21], "900 K": [0.21, 0.21, 0.21, 0.22]}, "seebeck_mass_in_electron_masses": {"300 K": [0.46, 0.46, 0.48, 0.5], "600 K": [0.47, 0.47, 0.47, 0.49], "900 K": [0.47, 0.47, 0.47, 0.49]}, "overlap_of_these_bands_eV": 1.62}, "ground_state": {"method": "r²SCAN", "program": "our DFT code", "energy_above_hull_meV_per_atom": 0, "magnetic_order": "none"}, "repeats": [{"of": "Boltzmann transport at a constant relaxation time", "report": ["VASP repeated HSE06, without spin–orbit coupling and on a coarser k-mesh, at 37 of the fit's k-points, chiefly those near the carriers' band edges. Its levels near the edges there differ from our DFT code's by up to 8 meV, and the fit was made again with those differences added. What the finer mesh and the coupling do to the bands is still our DFT code's, and is unchecked. The interpolation, the sums and what is assumed of the scattering are the same for both codes.", "The bands then have an overlap of 1.62 eV.", "At the same dopings, the Seebeck coefficients in μV/K are 6, 6, 6 and 3 at 300 K; 11, 11, 11 and 6 at 600 K; 17, 17, 16 and 9 at 900 K.", "Undoped, the coefficient is 6 at 300 K; 11 at 600 K; 17 at 900 K.", "The doped conductivities over the relaxation time, in 10¹⁸/(Ω m s), are 440, 440, 430 and 400 at 300 K; 440, 440, 440 and 410 at 600 K; 440, 440, 440 and 410 at 900 K."], "run_times": {"this_calculation": ["Our DFT code, HSE06 single point with band energies, 7 runs (6 atoms, 3×3×3 k-mesh): from 10 s (bands at 5 k-points) to 16 s (bands at 6 k-points) on 16 vCPUs (AMD EPYC), summing to 84 s.", "BoltzTraP2, band interpolation and Boltzmann transport (6 atoms, 20 bands, 628 irreducible k-points): 33 s on 4 vCPUs (Intel Xeon).", "BoltzTraP2, band interpolation and search for valleys (6 atoms, 20 bands, 628 irreducible k-points): 24 s on 4 vCPUs (Intel Xeon)."]}}], "notes_on_the_results": {"notes": ["The bands are r²SCAN's, corrected by a fit to HSE06's own levels at 38 k-points. Near the edges the fit misses a point that is left out of it by about 2 meV, on average.", "The bands have an overlap of 1.62 eV, against an overlap of 1.38 eV in r²SCAN with spin–orbit coupling. A narrow gap or an overlap can change much with the method, and these results with it.", "Within 0.3 eV of their bottom, the conduction bands have minima at X (3 valleys). Valleys with a barrier of under 15 meV between them count as one.", "BoltzTraP2 interpolated the bands from 628 k-points that symmetry leaves distinct, and misses further points in and around the overlap by about 8 meV.", "If the real crystal has a gap, even HSE06 may leave it too narrow or closed, since the structure was relaxed without one, which can move the bonds that set it.", "The undoped crystal's own electrons and holes change the coefficient by 10 μV/K or more up to 10²¹ per cm³ at 300 K, up to 10²¹ at 600 K and up to 10²¹ at 900 K, and the second set's often at heavier doping and lower temperature too. Those values, of which some even have their sign reversed, hang on the overlap, and on giving electrons and holes the same relaxation time.", "The undoped values hang on the overlap, and the coefficient above all on the assumption that electrons and holes have the same relaxation time. At 300, 600 and 900 K the two sets disagree even in its sign, so the bands alone don't settle it.", "No doping that was calculated gives the coefficient the carriers' own sign, so they have no power factor."]}, "run_times": {"this_property": ["Our DFT code, r²SCAN+SOC single point with band energies, 3 runs (6 atoms, 9×9×9 k-mesh): from 26 s (bands at 8 k-points) to 32 s (bands at 22 k-points) on 4 vCPUs (AMD EPYC), summing to 85 s.", "Our DFT code, r²SCAN+SOC single point with band energies, 7 runs (6 atoms, 9×9×9 k-mesh): from 12 s (bands at 42 k-points) to 32 s (bands at 125 k-points) on 16 vCPUs (AMD EPYC), summing to 2.5 min.", "Our DFT code, HSE06+SOC single point with band energies, 2 runs (6 atoms, 4×4×4 k-mesh, light settings): 3.4 min (bands at 12 k-points) and 5.0 min (bands at 18 k-points) on 16 vCPUs (AMD EPYC).", "BoltzTraP2, band interpolation and Boltzmann transport (6 atoms, 20 bands, 628 irreducible k-points): 32 s on 4 vCPUs (Intel Xeon).", "BoltzTraP2, band interpolation and search for valleys (6 atoms, 20 bands, 628 irreducible k-points): 22 s on 4 vCPUs (Intel Xeon)."]}}